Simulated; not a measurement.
{"material": "bilayer BiI₃", "family": "bilayers of layered halides, oxides and other crystals", "design": {"layer": "BiI3"}, "joint": "bilayer BiI₃", "method": "Two layers in vacuum, at 0 K, with their atoms and lattice relaxed in r²SCAN+rVV10 (PAW, 500 eV, and 700 eV for the lattice). They are also pressed up to 1.2 Å closer and relaxed again, and the lower minimum is kept. Stiffnesses are those between the layers' centres of mass, with each plane of atoms free to move as a whole, and that for shear is the mean of two directions. The parted layers keep the joint's lattice. Where a crystal has two unlike gaps that alternate, only one is calculated. Band gaps are found on a k-mesh, where any spin–orbit shift is r²SCAN's, and any shift to HSE06 is interpolated from a mesh that may be coarser. Energies and forces have no spin–orbit coupling or dipole correction. No other stacking, magnetic order or charge-density wave is sought.", "check_against_measurements": {"summary": "The gap was compared with those of 43 bulk crystals (Crystallography Open Database), 36 of them with halogens outermost. On the 40 that gave a value it was 0.02 Å too wide on average, and 0.11 Å off in a change between two of them, against 1.0 Å for predicting none. Only three had gaps under 2 Å, which came out about 0.16 Å too narrow, and without them the error is 0.09 Å against 0.46. All but one had at most 8 atoms in a layer's cell, as only half of the list does. The comparison leaves out hydroxides, which are unchecked, and five layers with pnictogens outermost that had been compared earlier, one of which was 1.1 Å wider than its bulk crystal. The stiffnesses were compared with 13 crystals' each, nearly all from a bulk crystal's elastic constants or vibrations, which needn't be a bilayer's. A change in the shear stiffness was off by a factor of 2.3, against 2.7 for predicting none, and one in the normal stiffness by a factor of 2.6, which is no better than predicting none. Without that same pnictogen the factors are 1.5 and 1.9. The work of separation is unchecked.", "properties": {"gap between the layers": {"bar": "met", "least_change_taken_as_resolved": "0.35 Å"}}, "failed": {"normal stiffness": "an error in a change of 0.96 in the logarithm, against a bar of 0.25 and 0.88 for predicting no change"}}, "start": "The layers began as they lie in a measured crystal, of space group 148 (the Crystallography Open Database's entry 8104287; Zeitschrift für Kristallographie 123, 67, 1966). Their gap began at 3.34 Å. Once relaxed, they were pressed 1.2 Å closer and relaxed again, which led to the same energy, within 0.002 J/m².", "spins": "The calculation has no spin polarisation.", "k_mesh": [9, 9], "values": {"normal_stiffness_GPa_per_nm": 31.0, "breathing_mode_per_cm": 21.0, "breathing_mode_share_of_rigid_motion": 1.0, "shear_stiffness_GPa_per_nm": 9.2, "shear_modes_per_cm": [11.4, 11.4], "gap_between_outermost_nuclei_angstrom": 3.368, "nearest_atoms": "I–I", "nearest_distance_angstrom": 4.2, "work_of_separation_J_per_m2": 0.184, "rigid_pull_angstrom_and_J_per_m2": [[-0.3555, 0.0289], [-0.1755, 0.006], [0.0045, 0.0], [0.1845, 0.0047], [0.3645, 0.0157], [0.5445, 0.0299], [0.7245, 0.0452], [0.9045, 0.0604], [1.0845, 0.0747]], "one_layer_as_it_lies_in_the_joint": {"method": "HSE06 plus r²SCAN's spin–orbit shift", "band_gap_eV": 2.09}, "bilayer": {"method": "HSE06 plus r²SCAN's spin–orbit shift", "band_gap_eV": 1.98}}, "structure_before_relaxing": {"lattice_angstrom": [[7.516, 0.0, 0.0], [-3.758, 6.509, 0.0], [0.0, 0.0, 25.92]], "symbols": ["Bi", "I", "I", "I", "I", "I", "I", "Bi", "Bi", "I", "I", "I", "I", "I", "I", "Bi"], "positions_angstrom": [[0.0, 0.0, 9.508], [-1.291, 6.469, 11.292], [5.026, 4.286, 7.722], [1.291, 2.21, 7.722], [-1.199, 2.157, 11.292], [4.957, 0.013, 7.722], [2.49, 4.393, 11.292], [3.758, 2.17, 9.506], [3.758, 2.17, 16.414], [6.225, 2.13, 18.198], [1.268, 6.456, 14.628], [-2.467, 4.38, 14.628], [2.559, 4.326, 18.198], [1.199, 2.183, 14.628], [2.49, 0.053, 18.198], [0.0, 4.339, 16.412]], "layer": [0, 0, 0, 0, 0, 0, 0, 0, 1, 1, 1, 1, 1, 1, 1, 1]}, "structure": {"lattice_angstrom": [[7.5565, 0.0, 0.0], [-3.7782, 6.5441, 0.0], [0.0, 0.0, 25.92]], "symbols": ["Bi", "I", "I", "I", "I", "I", "I", "Bi", "Bi", "I", "I", "I", "I", "I", "I", "Bi"], "positions_angstrom": [[0.0, 0.0, 9.469], [-1.276, 6.56, 11.274], [4.999, 4.357, 7.656], [1.284, 2.151, 7.656], [-1.264, 2.159, 11.274], [5.052, 0.036, 7.656], [2.541, 4.369, 11.274], [3.778, 2.181, 9.467], [3.778, 2.181, 16.448], [6.273, 2.212, 18.259], [1.238, 6.537, 14.642], [-2.502, 4.347, 14.642], [2.505, 4.326, 18.259], [1.264, 2.204, 14.642], [2.557, 0.006, 18.259], [0.0, 4.363, 16.446]], "layer": [0, 0, 0, 0, 0, 0, 0, 0, 1, 1, 1, 1, 1, 1, 1, 1]}, "run_times": ["r²SCAN+rVV10 relaxation of the lattice in the DFT code, 2 runs (16 atoms): 149 to 242 s each on 16 vCPUs (AMD EPYC).", "r²SCAN+rVV10 relaxation, 3 runs (8 to 16 atoms): 62 to 135 s each on 16 vCPUs (Intel Xeon).", "r²SCAN+rVV10 single points, 7 runs (16 atoms): 28 to 489 s each on 16 vCPUs (AMD EPYC, Intel Xeon).", "r²SCAN+rVV10 band edges, 4 runs (8 to 16 atoms): 11 to 22 s each on 16 vCPUs (AMD EPYC, Intel Xeon).", "r²SCAN spin–orbit band edges (8 atoms): 176 s on 16 vCPUs (Intel Xeon).", "HSE06 band edges, 2 runs (8 to 16 atoms): 84 to 212 s each on 16 vCPUs (AMD EPYC).", "r²SCAN spin–orbit band edges (16 atoms): 89 s on 60 vCPUs (AMD EPYC)."]}